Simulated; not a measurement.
{"formula": "SrBi2As2", "space_group": "R-3m", "property": "one free layer's structure and bands, and the energy to peel it off the crystal", "method": {"name": "r²SCAN+rVV10", "program": "dft", "known_error": "In our tests its exfoliation energies lay within the wide scatter of measurements for three crystals and 35% under the one measurement for a fourth, and of gapless layers only graphene has been compared, whose work function it put 0.3 eV too low."}, "notes": ["Energies are for each Å² that the layer has in the crystal.", "The layer's values leave out spin–orbit coupling.", "The layer was relaxed with about 14 Å of vacuum between its images, keeping its symmetry, and wasn't tested for distortions or unstable vibrations. Its cell is converged to about 0.3% by its stress, with any steps made between relaxations in fixed cells.", "The space group and the ground state are the bulk crystal's, as are the sizes of the errors in the later notes, though their warnings about the method hold for the layer too."], "caution": "Some of these results are doubtful; see the notes after them.", "structure": {"free_layer": {"layer_group_in_its_standard_setting": "p-3m1", "cell": {"a": 4.481, "b": 4.481, "gamma": 120.0}, "columns": ["element", "x", "y", "height_Å"], "atoms": [["Sr", 0.0, 0.0, 0.0], ["Bi", 0.3333, 0.6667, -3.033], ["Bi", 0.6667, 0.3333, 3.033], ["As", 0.6667, 0.3333, -1.886], ["As", 0.3333, 0.6667, 1.886]], "relaxed_in": "r²SCAN+rVV10"}, "bulk_crystal": {"cell": {"a": 4.591, "c": 24.702}, "sites": [["Sr", "3a", 0, 0, 0], ["Bi", "6c", 0, 0, 0.2133], ["As", "6c", 0, 0, 0.4082]], "relaxed_in": "r²SCAN+rVV10", "starting_structure": "a calculated one from the Alexandria database"}}, "values": {"exfoliation_energy_meV_per_Å2": 47.2, "exfoliation_energy_meV_per_atom": 172, "layer_band_gap_eV": 0.0, "layer_states_at_fermi_level_per_eV_per_atom": 0.65, "layer_work_function_eV": 3.93, "layer_magnetic_order": "none", "layer_thickness_between_outermost_nuclei_Å": 6.07, "layer_strain_when_freed_percent": -2.4, "layer_spacing_in_the_crystal_Å": 8.23, "shortest_contact_between_layers_Å": 3.51}, "ground_state": {"method": "r²SCAN+rVV10", "program": "dft", "energy_above_hull_meV_per_atom": 138, "magnetic_order": "none"}, "notes_on_the_results": {"notes": ["The shortest contact between the crystal's layers is Bi–Bi, which may be partly a chemical bond, unlike those in the van der Waals crystals of our tests."]}, "run_times": {"this_property": ["r²SCAN+rVV10 single point, 8 runs (5 atoms): from 7 s (169 k-points, cell with vacuum) to 38 s (1,152 k-points) on 4 vCPUs, summing to 2.4 min.", "r²SCAN+rVV10 single point (5 atoms, 1,152 k-points): 12 s on 16 vCPUs (AMD EPYC).", "r²SCAN+rVV10 relaxation in a fixed cell, 4 runs (5 atoms, 144 k-points, cell with vacuum): from 5 s to 8 s (both of those: 5 steps) on 16 vCPUs (AMD EPYC), summing to 24 s.", "r²SCAN+rVV10 single point with band energies (5 atoms, 169 k-points, bands at 111 k-points, cell with vacuum): 5 s on 16 vCPUs (AMD EPYC).", "Together these used 21 vCPU-minutes."]}}